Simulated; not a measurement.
{"formula": "Fe2B2O5", "space_group": "P-1", "property": "surface energy and band edges", "of": {"face": "(0 1 -1)", "termination": "O, with Fe at 0.34 Å beneath it as cut"}, "method": {"name": "r²SCAN+U (U = 2.5 eV on Fe) on a slab, with HSE06 for the band edges that are marked so", "program": "dft", "known_error": "Magnets with a gap are untested, and on ten faces of other crystals ionisation energies were on average 0.8 eV too low in r²SCAN and 0.4 eV off in HSE06, and up to 1.7 and 1.1 too low. No slab in those tests had a U."}, "notes": ["The slab was started in the crystal's magnetic order, and no other was tried at the face.", "The band edges are the crystal's own, and leave out the face's states in the gap.", "The moments are sizes, for each element's outermost atoms, however deep those lie. Each is within a sphere whose radius is about 0.4 of its atom's shortest bond, so a change in that bond at the face changes the value by that alone.", "The cut breaks 12.4 Fe–O (2.01 to 2.08 Å) bonds per nm², for the two new faces together.", "The slab is bare and stoichiometric. A learned potential (PET-OMat) chose its cut and starting positions, from which r²SCAN+U relaxed it, with its middle held. A reconstruction may have been missed.", "The remaining notes are on the crystal's structure and ground state.", "In our tests on oxides, the gap in r²SCAN with a U missed measured ones by 0.5 eV on average, and was about as often too wide as too narrow.", "r²SCAN+U can choose the wrong magnetic order, or give one to a crystal that really has none."], "caution": "Some of these results are doubtful; see the notes after them.", "values": {"surface_energy_J_per_m2": 0.69, "ionisation_energy_eV": 5.16, "electron_affinity_eV": 2.29, "ionisation_energy_hse06_eV": 5.37, "electron_affinity_hse06_eV": 1.87, "gap_at_face_eV": 2.45, "empty_surface_states_below_conduction_bottom_eV": 0.42, "tensile_surface_stress_averaged_over_directions_N_per_m": 2.3, "outer_atoms_move_out_from_slab_middle_A": {"O": -0.12}, "moment_within_spheres_of_topmost_atoms_μB": {"Fe": 3.42}, "their_moment_within_spheres_in_the_crystal_μB": {"Fe": 3.43}}, "structure": {"cell": {"a": 3.265, "b": 6.134, "c": 9.395, "alpha": 104.11, "beta": 90.67, "gamma": 91.83}, "sites": [["Fe", "2i", 0.2373, 0.3636, 0.101], ["Fe", "2i", 0.2652, 0.7908, 0.6373], ["B", "2i", 0.3038, 0.3204, 0.6454], ["B", "2i", 0.3349, 0.8748, 0.1692], ["O", "2i", 0.2139, 0.0866, 0.1792], ["O", "2i", 0.2355, 0.2728, 0.4994], ["O", "2i", 0.2556, 0.5255, 0.7387], ["O", "2i", 0.262, 0.6904, 0.0571], ["O", "2i", 0.4408, 0.1419, 0.7032]], "relaxed_in": "r²SCAN+U (U = 2.5 eV on Fe)", "starting_structure": "a calculated one from the Materials Project", "slab": {"atoms": 72, "thickness_A": 22.6, "surface_cell": {"a": 3.27, "b": 9.89, "gamma": 91.8}}}, "ground_state": {"method": "r²SCAN+U", "program": "dft", "energy_above_hull_meV_per_atom": 8, "magnetic_order": "antiferromagnetic"}, "notes_on_the_results": {"notes": ["In HSE06 the crystal and the slab may have their open shells in different states, so its band edges are less sure.", "In the slab's middle, the orbitals that have a U started from the crystal's own filling. Near its faces they went on from a thinner slab's, which had started from that too. The free atoms were slightly shaken. Some or all of the outer Fe ions ended in another filling than the crystal's. The outer ions' other fillings weren't searched, and one may lie lower.", "The remaining notes are on the crystal's structure and ground state.", "The lowest calculated mixture of competing phases rests on the fitted energy of Fe, with which that metal's compounds are usually off by 0.1 eV for each of its atoms, and seldom by over 0.3. Alloys and other metal-rich compounds of Fe are left out in r²SCAN+U, and one of them might lower the mixture."]}, "run_times": {"this_property": ["The learned potential PET-OMat, first guess at the structure, which DFT may not use (36 atoms): 11 s on 4 vCPUs (Intel Xeon).", "The learned potential PET-OMat, screening and relaxations of candidate slabs, 5 runs: from 14 s (at most 96 atoms) to 9.9 min (at most 200 atoms, 8 faces) on 16 vCPUs, summing to 22 min.", "r²SCAN+U relaxation in a fixed cell, 10 runs (spin-polarised): from 80 s (36 atoms, 32 k-points, 6 steps) to 16 min (216 atoms, 4 k-points, cell with vacuum, 7 steps) on 16 vCPUs (AMD EPYC), summing to 81 min.", "r²SCAN+U relaxation in a fixed cell (216 atoms, 4 k-points, spin-polarised, cell with vacuum, 7 steps): 25 min on 32 vCPUs (Intel Xeon).", "r²SCAN+U single point, 15 runs (spin-polarised): from 15 s (36 atoms, 32 k-points) to 4.8 min (216 atoms, 4 k-points, cell with vacuum) on 16 vCPUs (AMD EPYC), summing to 30 min.", "r²SCAN+U single point with band energies, 5 runs (spin-polarised): from 10 s (36 atoms, 20 k-points, bands at 1 k-point) to 14 min (216 atoms, 4 k-points, bands at 14 k-points, cell with vacuum) on 16 vCPUs (AMD EPYC), summing to 45 min.", "HSE06 single point with band energies (36 atoms, 20 k-points, bands at 3 k-points, spin-polarised): 1.7 min on 16 vCPUs (Intel Xeon 6975P-C).", "HSE06 single point, with its SCF unconverged, 4 runs (144 atoms, 2 k-points, spin-polarised, cell with vacuum): 19 to 64 min each on 32 vCPUs, summing to 2.6 h.", "HSE06 single point, with its SCF unconverged (36 atoms, 8 k-points, spin-polarised, cell with vacuum): 3.4 min on 16 vCPUs (AMD EPYC).", "HSE06 single point, 2 runs (144 atoms, 2 k-points, spin-polarised, cell with vacuum): 4.2 to 8.0 h each on 32 vCPUs.", "HSE06 single point (36 atoms, 8 k-points, spin-polarised, cell with vacuum): 55 min on 16 vCPUs (AMD EPYC).", "Together these used 548 vCPU-hours.", "These runs were for 4 cuts of its faces together."]}}